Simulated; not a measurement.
{"formula": "LuNpO4", "space_group": "R-3m", "property": "effective masses", "method": {"name": "r²SCAN without spin–orbit coupling or phonons, as the bare bands' conductivity masses, averaged over each edge's carriers at 300 K", "program": "The DFT code and BoltzTraP2 26.3.1", "known_error": "We have no test on magnets or on bands as narrow as its electrons', whose masses depend strongly on the functional, and whose real carriers often hop as small polarons."}, "notes": ["A carrier's mass is the harmonic mean over directions.", "The distance to the next band is the least at one k-point, among the states within 0.1 eV of the edge.", "The masses are averaged over magnetic domains.", "A density-of-states mass is that of one band with both spins which would hold as many carriers.", "r²SCAN puts lutetium's filled 4f level too high, so it may form the valence top here or mix into it, where a real crystal's doesn't.", "The moments are held in their order, which a real crystal may have lost at 300 K. Another order, even of nearly the same energy, can halve or double a heavy mass.", "In reality an actinide's 5f bands are much changed by spin–orbit coupling and by correlation, which are left out, so the figures for any edge that is made of them are only a rough guide.", "Coordinates of k are in the reciprocal axes of the conventional cell.", "The remaining notes are on the crystal's structure and ground state.", "A partly filled 5f shell has several states in r²SCAN, and a calculation can end in one that is up to 0.1 eV per atom above the lowest, with another gap and another ranking of the magnetic orders.", "The ground state's moments on neptunium are the spins alone, without the orbital moments that spin–orbit coupling brings. The real moments on neptunium, and their order, may be quite different, or they may vanish.", "r²SCAN puts the filled 5f levels of neptunium too high and the empty ones too low, so the real gap may be much wider than r²SCAN's, as it was by 1.5 to 2 eV in our tests of three dioxides.", "With spin–orbit coupling a gap in r²SCAN is usually too narrow, so it needn't be nearer the real one than the gap without.", "r²SCAN can choose the wrong magnetic order, or give one to a crystal that really has none."], "caution": "Some of these results are doubtful; see the notes after them.", "structure": {"cell": {"a": 3.83, "c": 17.515}, "sites": [["Lu", "3a", 0, 0, 0], ["Np", "3b", 0, 0, 0.5], ["O", "6c", 0, 0, 0.1303], ["O", "6c", 0, 0, 0.3792]], "relaxed_in": "r²SCAN", "starting_structure": "a calculated one from the Alexandria database"}, "values": {"electron_mass_mₑ": 8.8, "electron_masses_by_direction_mₑ": {"in the ab plane": 12, "along c": 5.5}, "electron_density_of_states_mass_mₑ": 5.4, "effective_density_of_conduction_states_at_300_K_per_cm3": 3.2e+20, "conduction_bottom_at": "zone-boundary point k = (0, 0, 1.5)", "distance_to_the_next_conduction_band_of_its_spin_eV": 0.06, "distance_to_the_conduction_bottom_of_the_other_spin_eV": 0.58, "hole_mass_mₑ": 2.1, "hole_masses_by_direction_mₑ": {"in the ab plane": 1.7, "along c": 3.8}, "hole_density_of_states_mass_mₑ": 1.4, "effective_density_of_valence_states_at_300_K_per_cm3": 4e+19, "valence_top_at": "Γ", "distance_to_the_next_valence_band_of_its_spin_eV": 0.55, "distance_to_the_valence_top_of_the_other_spin_eV": 1.81}, "ground_state": {"method": "r²SCAN", "program": "dft", "energy_above_hull_meV_per_atom": 33, "magnetic_order": "ferromagnetic", "kind_of_order_is_decided_in_this_method": false}, "notes_on_the_results": {"notes": ["HSE06 puts the conduction bottom at zone-boundary point k = (0.5, 0, 0.5), so the electrons' masses may differ from these.", "The gap of these bands, 0.46 eV, is well under HSE06's, 2.41, so their edges may be other states than the real ones, or have other shapes.", "The remaining notes are on the crystal's structure and ground state.", "The crystal lies 33 meV per atom above another structure of this formula, one built by analogy with a form of TlNpO₄, in space group I4/mcm.", "The gap depends on the magnetic order: on the k-points of the final runs in r²SCAN, an order with opposed spins at +3.4 meV per Np has a gap about 0.5 eV wider than the given order's.", "A distortion to a lower symmetry strains the crystal by up to 1.5% and shifts atoms by up to 0.01 Å, which is averaged out in the structure that is given."]}, "run_times": {"this_property": ["r²SCAN single point with band energies, 5 runs (6 atoms, 500 k-points, spin-polarised): from 36 s (bands at 304 k-points) to 2.7 min (bands at 398 k-points) on 16 vCPUs (Intel Xeon), summing to 7.5 min.", "BoltzTraP2, band interpolation and Boltzmann transport (6 atoms, 4 bands, 682 irreducible k-points): 23 s on 4 vCPUs (AMD EPYC).", "Together these used 2.0 vCPU-hours."]}}